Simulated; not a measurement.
{"formula": "Mg2Ru2SnGe", "space_group": "P4mm", "property": "relaxed structure and formation energy", "method": {"name": "r²SCAN", "program": "dft", "known_error": "On alloys and other crystals with few anions or none in our tests, it missed measured formation enthalpies by 0.05 eV per atom and volumes by 1.5% on average. Its competing phases and elements may have used any of our builds. Put on one zero, their energies agreed within 0.13 meV per atom in nine of ten, but about one magnetic run in fifty ended in another state."}, "notes": ["A learned potential took the relaxation's first steps, and DFT finished it. No distortion of lower symmetry was looked for, except any that an order of spins or orbitals brings, so the crystal may be unstable against one.", "The values with spin–orbit coupling rest on a further run, with no atom moved. All the others leave it out.", "The hull is built from a list of measured and predicted phases of these elements, in the same method. Most of those were relaxed by a learned potential and then loosely by DFT, which in a few left the potential's cell as it was.", "In our tests the cohesive energies of 22 transition metals missed by 0.4 eV per atom on average, and a compound carries its elements' errors in proportion.", "The states at the Fermi level are averaged over about 0.1 eV.", "A label such as Mg1 counts that element's sites, in the structure's order.", "Our list of phases has no other structure of this formula, so none was compared.", "r²SCAN puts grey tin, the reference for Sn, about 0.1 eV per atom too far below white tin, the metal (against the real difference in Mehl et al., arXiv:2010.07168). So a metal's formation energy can be about 0.1 eV too high for each Sn atom, as our fit to measured intermetallics also finds, with a wide scatter. That changes its energy above the hull only where elemental Sn is a competing phase."], "structure": {"cell": {"a": 4.257, "c": 6.173}, "sites": [["Mg", "1a", 0, 0, 0], ["Mg", "1b", 0.5, 0.5, 0.4107], ["Ru", "2c", 0.5, 0, 0.7179], ["Sn", "1a", 0, 0, 0.4603], ["Ge", "1b", 0.5, 0.5, 0.9254]], "relaxed_in": "r²SCAN", "before_relaxation": {"source": "a calculated one from the Open Quantum Materials Database", "space_group": "P4mm", "cell": {"a": 4.28, "c": 6.208}, "sites": [["Mg", "1a", 0, 0, 0], ["Mg", "1b", 0.5, 0.5, 0.4165], ["Ru", "2c", 0.5, 0, 0.7191], ["Sn", "1a", 0, 0, 0.458], ["Ge", "1b", 0.5, 0.5, 0.9313]]}}, "values": {"formation_energy_eV_per_atom": -0.277, "energy_above_hull_meV_per_atom": 16, "cohesive_energy_eV_per_atom": 4.14, "band_gap_eV": 0.0, "states_at_fermi_level_per_eV_per_atom": 0.35, "unenhanced_sommerfeld_coefficient_mJ_per_K2_per_mol_of_atoms": 0.82, "density_g_per_cm3": 6.56, "volume_Å3_per_atom": 18.65, "magnetic_order": "none", "formation_energy_with_spin_orbit_eV_per_atom": -0.276, "band_gap_with_spin_orbit_eV": 0.0, "states_at_fermi_level_with_spin_orbit_per_eV_per_atom": 0.35, "dimensions_of_bonding": 3, "is_polar": true, "nearest_neighbours_Å": {"Ru–Ge": 2.48, "Ru–Sn": 2.66, "Mg–Ru": 2.75}, "neighbours": {"Mg1": "4 Ru at 2.75 Å, 1 Sn at 2.84 Å and 4 Ge at 3.05 Å [1 more Sn at 3.33 Å]", "Mg2": "4 Ru at 2.85 Å, 1 Ge at 3.00 Å and 4 Sn at 3.03 Å [1 more Ge at 3.18 Å]", "Ru": "2 Ge at 2.48 Å, 2 Sn at 2.66 Å, 4 Mg (2 at 2.75 and 2 at 2.85 Å) and 4 Ru at 3.01 Å", "Sn": "4 Ru at 2.66 Å and 5 Mg (1 at 2.84 and 4 at 3.03 Å) [1 more Mg at 3.33 Å]", "Ge": "4 Ru at 2.48 Å and 5 Mg (1 at 3.00 and 4 at 3.05 Å) [1 more Mg at 3.18 Å]"}, "shortest_distances_of_other_pairs_Å": {"Mg–Mg": 3.94}, "lowest_mixture_of_other_formulas": [{"formula": "MgRuGe", "space_group": "P4/nmm", "share_of_atoms": 0.5, "formation_energy_eV_per_atom": -0.371, "structure_is_from": "OQMD"}, {"formula": "MgRuSn", "space_group": "P4/nmm", "share_of_atoms": 0.5, "formation_energy_eV_per_atom": -0.215, "structure_is_from": "OQMD"}], "energy_above_that_mixture_meV_per_atom": 16}, "notes_on_the_results": {"notes": ["The formation energy is relative to hcp Mg, hcp Ru, grey Sn and diamond Ge.", "No lower state came from starting with parallel spins."]}, "run_times": {"relaxation_and_ground_state": ["The learned potential PET-MAD, first guess at the structure, which DFT may not use (6 atoms): 14 s on 4 vCPUs (AMD EPYC).", "r²SCAN single point, 5 runs (6 atoms): from 6 s (256 k-points, light settings) to 15 s (768 k-points) on 4 vCPUs (AMD EPYC), summing to 53 s.", "r²SCAN relaxation (6 atoms, 360 k-points, 6 steps): 18 s on 4 vCPUs (AMD EPYC).", "r²SCAN single point with band energies (6 atoms, 392 k-points, bands at 193 k-points): 15 s on 4 vCPUs (AMD EPYC).", "r²SCAN single point with density of states (6 atoms, 245 k-points, 1,960-point k-mesh for the density of states): 16 s on 4 vCPUs (AMD EPYC).", "r²SCAN+SOC single point with density of states (6 atoms, 245 k-points, 1,960-point k-mesh for the density of states): 19 s on 16 vCPUs (AMD EPYC).", "Together these used 13 vCPU-minutes."]}}